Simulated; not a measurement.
{"formula": "Al11O15N", "space_group": "P1", "property": "point defect", "of": {"defect": "C on N's site"}, "method": {"name": "HSE06 supercell at one k-point, with the atoms held where r²SCAN left them after a search in PBEsol, and corrected for its size", "program": "VASP 6.6.1, with our DFT code for the band gap and the permittivities, and pydefect 0.10.1 for the correction"}, "notes": ["Charges from +3 to −1 were calculated, in a supercell of 108 atoms whose images lie 11.1 Å apart. There, at one mean-value k-point, away from Γ, VASP relaxed 16 defect structures with PBEsol, and then, with r²SCAN, the best at each charge that the defect held. A relaxation stops, often at its first step in the second functional, once it is predicted to gain under 4 meV more in the first or 8 meV in the second, and that gain is counted. One that runs out of steps may have up to 50 meV left. The size correction (after Kumagai and Oba) uses a static permittivity of 8.5 to 9.1 by axis.", "But for a few atoms, the crystal's cell is nearly 2 copies of a smaller one. The smaller cell's bands and phonon branches are folded into this one's zone, so a gap may be direct, or a state or mode lie at Γ, only by that folding.", "Only the nearest neighbours are listed, so longer bonds may be left out.", "The remaining notes are on the crystal's structure and ground state.", "The gap in r²SCAN is typically 20 to 30% too narrow, by our tests."], "caution": "Some of these results are doubtful; see the notes after them.", "values": {"host_band_gap_eV": 5.96, "stable_charges": [3, 2, 1, 0, -1], "transition_levels": [{"charges": "+3/+2", "above_valence_band_eV": 0.22, "below_conduction_band_eV": 5.73}, {"charges": "+2/+1", "above_valence_band_eV": 1.3, "below_conduction_band_eV": 4.65}, {"charges": "+1/0", "above_valence_band_eV": 1.67, "below_conduction_band_eV": 4.29}, {"charges": "0/-1", "above_valence_band_eV": 3.07, "below_conduction_band_eV": 2.89}]}, "structure": {"cell": {"a": 5.58, "b": 5.642, "c": 7.872, "alpha": 89.85, "beta": 88.84, "gamma": 89.77}, "sites": [["Al", "1a", 0, 0, 0], ["Al", "1a", 0.0009, 0.4875, 0.0002], ["Al", "1a", 0.0145, 0.2455, 0.6168], ["Al", "1a", 0.0311, 0.7396, 0.3555], ["Al", "1a", 0.2668, 0.2421, 0.2382], ["Al", "1a", 0.2721, 0.7498, 0.7372], ["Al", "1a", 0.5007, 0.745, 0.1191], ["Al", "1a", 0.5196, 0.236, 0.8568], ["Al", "1a", 0.5343, 0.002, 0.4844], ["Al", "1a", 0.5328, 0.4884, 0.4743], ["Al", "1a", 0.7596, 0.7499, 0.738], ["O", "1a", 0.0163, 0.9745, 0.7453], ["O", "1a", 0.0171, 0.5157, 0.7461], ["O", "1a", 0.035, 0.4869, 0.2278], ["O", "1a", 0.0365, 0.9951, 0.2283], ["O", "1a", 0.242, 0.7405, 0.978], ["O", "1a", 0.2484, 0.2436, 0.9927], ["O", "1a", 0.2812, 0.2465, 0.4818], ["O", "1a", 0.283, 0.7342, 0.4968], ["O", "1a", 0.497, 0.4889, 0.245], ["O", "1a", 0.4975, 0.9958, 0.2508], ["O", "1a", 0.5161, 0.5079, 0.7297], ["O", "1a", 0.7531, 0.2488, 0.4987], ["O", "1a", 0.7619, 0.7383, 0.4896], ["O", "1a", 0.7754, 0.7425, 0.9853], ["O", "1a", 0.7877, 0.2458, 0.972], ["N", "1a", 0.5149, 0.9737, 0.727]], "relaxed_in": "r²SCAN", "starting_structure": "a calculated one from the Materials Project"}, "ground_state": {"method": "r²SCAN", "program": "our DFT code", "energy_above_hull_meV_per_atom": 53, "magnetic_order": "none"}, "notes_on_the_results": {"notes": ["VASP then ran HSE06 on five of the defect's structures and on the perfect cell, with the atoms held. Those are the states that were stable in r²SCAN or might become so, and the hybrid hasn't tested any other charge. The valence-band top is the perfect cell's highest level, moved by r²SCAN's step from its k-point to the true top, and the gap of 6.0 eV is HSE06's by our DFT code.", "As the Fermi level rises through the gap, the defect's charge goes from +3 to +2, then +1, then 0, then −1. (+3/+2) lies 0.22 eV above the valence-band top and 5.73 eV below the conduction-band bottom. (+2/+1) lies 1.30 eV above the valence-band top and 4.65 eV below the conduction-band bottom. (+1/0) lies 1.67 eV above the valence-band top and 4.29 eV below the conduction-band bottom. (0/−1) lies 3.07 eV above the valence-band top and 2.89 eV below the conduction-band bottom.", "Counting from the valence-band top, the study from r²SCAN's energies, in the same gap, has (+3/+2) at 0.07 eV; (+2/+1) at 1.40 eV; (+1/0) at 1.61 eV; (0/−1) at 3.29 eV.", "At a charge of −1, it has 4 Al at 1.81 to 1.91 Å, where N had 4 Al at 1.80 to 1.92 Å. At a charge of 0, with one unpaired electron and 59% of the atoms' spin on one C, it has 4 Al at 1.86 to 2.00 Å, where N had 4 Al at 1.80 to 1.92 Å. At a charge of +1, it has 1 O at 1.85 Å and 4 Al at 1.89 to 2.18 Å, where N had 4 Al at 1.80 to 1.92 Å, and lies 0.3 Å off the site. At a charge of +2, with one unpaired electron and 68% of the atoms' spin on one C, it has 1 O at 1.59 Å and 2 Al at 1.92 to 2.04 Å, where N had 4 Al at 1.80 to 1.92 Å (of which 2 Al are now 2.12 to 2.51 Å away), and lies 0.6 Å off the site. At a charge of +3, it has 2 O at 1.54 to 1.63 Å and 1 Al at 1.97 Å, where N had 4 Al at 1.80 to 1.92 Å (of which 3 Al are now 2.08 to 3.10 Å away), and lies 1.0 Å off the site.", "That near the valence-band top, and at so high a charge, (+3/+2) may not lie in the gap at all, given the error of the correction for the cell's size.", "In the study in r²SCAN, the last hole at a charge of +3 is bound hardly more deeply, if at all, than one that traps itself in the perfect crystal, which gains 1.19 eV with its self-interaction avoided. So it may belong or pass to the host, and that charge may not be stable. HSE06 often makes so wide a gap too narrow, by a few tenths of an eV or, in the widest, by over 2 eV, so levels may lie further from one edge or both than is given, and one just inside the true gap may be missed."], "on_the_method": {"known_error": "Only two deep acceptors' levels were checked, which were 0.06 and 0.13 eV deeper than measured."}}, "run_times": {"this_property": ["Our DFT code, r²SCAN single point (27 atoms, 36 k-points): 31 s on 4 vCPUs (Intel Xeon Platinum 8375C).", "Our DFT code, HSE06 single point with band energies (27 atoms, 24 k-points, bands at 1 k-point): 1.7 min on 16 vCPUs (AMD EPYC).", "Our DFT code, r²SCAN single point with band energies (27 atoms, 72 k-points, bands at 4 k-points): 13 s on 16 vCPUs (AMD EPYC).", "Our DFT code, r²SCAN DFPT Γ-point phonons, permittivity and Born charges with their ground state (27 atoms, 36 k-points, further k-points of its own for the field's response): 62 s on 16 vCPUs (AMD EPYC).", "pydefect, finite-size charge corrections, 21 runs: 2 s each on 4 vCPUs, summing to 42 s.", "Its runs, timed or not, include those on the perfect crystal, and the semilocal search for the defect's structures."]}}